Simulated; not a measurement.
{"formula": "Ba2MgWO6", "space_group": "Fm-3m", "property": "the optical frequencies, with the atoms that move in each", "method": {"name": "lattice dynamics at Γ, starting from the crystal as relaxed in MS2", "program": "VASP 6.6.1", "run_in": "MS2", "as_run": ["VASP calculated the vibrations at Γ from displacements in MS2, for the relaxed crystal."], "in_general": "The harmonic frequencies at the zone centre of the primitive cell are calculated in the ground state's own method and magnetic order, for a metal or an insulator. They leave out the longitudinal shift, anharmonicity and the rest of the zone, so they can't show that a crystal is stable. Against 15 or more crystals' measurements, r²SCAN's and HSE06's highest frequency was typically 2 or 3% off, more if soft. Our DFT code gives the force constants, or VASP the forces on displaced atoms, from which our own scripts take them. The scripts impose the crystal's symmetry and the acoustic sum rule, and find the modes."}, "notes": ["VASP calculated the vibrations at Γ from displacements in MS2, for the relaxed crystal."], "structure": {"cell": {"a": 8.088}, "sites": [["Ba", "8c", 0.25, 0.25, 0.25], ["Mg", "4a", 0, 0, 0], ["W", "4b", 0.5, 0.5, 0.5], ["O", "24e", 0.2614, 0, 0]], "relaxed_in": "MS2", "starting_structure": "a measured one from the Crystallography Open Database"}, "values": {"lowest_optical_vibration_at_Γ_in_cm⁻¹": 120, "highest_vibration_at_Γ_without_the_longitudinal_shift_in_cm⁻¹": 812}, "notes_on_the_results": {"notes": ["Optical vibrations at Γ in cm⁻¹, each with the element that has the largest share of its kinetic energy: 120 (×3, 100% Ba), 134 (×3, 52% Ba), 139 (×3, 100% O), 264 (×3, 100% O), 289 (×3, 47% Mg), 327 (×3, 47% Mg), 437 (×3, 100% O), 559 (×2, 100% O), 598 (×3, 96% O), 812 (100% O). In a polar crystal these are the transverse frequencies.", "Each element's frequency in cm⁻¹, if one of its atoms moved in every primitive cell, all in step, with the other atoms held, as a root mean square over sites and directions: Ba 110, Mg 302, W 234 and O 432. The root mean square of all the frequencies at Γ, with the three acoustic ones as zero, is 359 cm⁻¹."]}, "run_times": {"this_calculation": ["VASP, MS2 forces in one displaced cell for Γ phonons, 6 runs (10 atoms, 4×4×4 k-mesh): 51 s to 1.7 min each on 16 vCPUs, summing to 7.8 min."]}}